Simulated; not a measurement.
{"formula": "Ca4Cu5O10", "space_group": "Cmme", "property": "relaxed structure and formation energy", "method": {"name": "r²SCAN", "program": "dft", "known_error": "On oxides and halides in our tests, it missed measured formation enthalpies by 0.07 eV per atom and volumes by 1% on average. Its competing phases and elements may have used any of our builds. Put on one zero, their energies agreed within 0.13 meV per atom in nine of ten, but about one magnetic run in fifty ended in another state."}, "notes": ["A learned potential took the relaxation's first steps, and DFT finished it. No distortion of lower symmetry was looked for, except any that an order of spins or orbitals brings, so the crystal may be unstable against one.", "The hull is built from a list of measured and predicted phases of these elements, in the same method. Most of those were relaxed by a learned potential and then loosely by DFT, which in a few left the potential's cell as it was.", "In our tests the cohesive energies of 22 transition metals missed by 0.4 eV per atom on average, and a compound carries its elements' errors in proportion.", "A label such as Ca1 counts that element's sites, in the structure's order.", "The formation energy is relative to fcc Ca, fcc Cu and O₂ molecules.", "Its gap is called direct or indirect in the zone of the magnetic cell, which is twice as large as the crystal's primitive cell and folds its bands.", "r²SCAN can choose the wrong magnetic order, or give one to a crystal that really has none."], "caution": "Some of these results are doubtful; see the notes after them.", "values": {"formation_energy_eV_per_atom": -1.819, "energy_above_hull_meV_per_atom": 5, "cohesive_energy_eV_per_atom": 4.78, "band_gap_eV": 0.32, "gap_is_direct": false, "least_direct_gap_eV": 0.34, "density_g_per_cm3": 4.57, "volume_Å3_per_atom": 12.21, "magnetic_order": "antiferromagnetic", "kind_of_order_is_decided_in_this_method": false, "net_moment_μB_per_formula_unit": 0.0, "dimensions_of_bonding": 3, "is_polar": false, "nearest_neighbours_Å": {"Cu–O": 1.82, "Ca–O": 2.31}, "neighbours": {"Ca1": "8 O (4 at 2.31 and 4 at 2.70 Å)", "Ca2 and Ca3": "6 O at 2.32 to 2.42 Å [CaO₆ octahedron, angles 73 to 122°; more O from 3.11 Å]", "Cu1 and Cu3": "4 O at 1.93 to 1.95 Å [CuO₄ square, angles 80 to 97°]", "Cu2": "4 O (2 at 1.82 and 2 at 1.84 Å) [CuO₄ square]", "O1": "2 Cu at 1.94 Å (88° apart) and 3 Ca (1 at 2.38 and 2 at 2.42 Å)", "O2": "2 Cu at 1.82 and 1.93 Å (96° apart) and 2 Ca at 2.31 and 2.32 Å", "O3": "2 Cu at 1.84 and 1.95 Å (93° apart) and 3 Ca (1 at 2.35, 1 at 2.37 and 1 at 2.70 Å)"}, "shortest_distances_of_other_pairs_Å": {"Cu–Cu": 2.7, "Ca–Cu": 2.96, "Ca–Ca": 3.38}, "lowest_mixture_of_other_formulas": [{"formula": "Ca2CuO3", "space_group": "Immm", "share_of_atoms": 0.379, "formation_energy_eV_per_atom": -2.418, "structure_is_from": "the Materials Project"}, {"formula": "CaCu2O4", "space_group": "I4_1/a", "share_of_atoms": 0.368, "formation_energy_eV_per_atom": -1.502, "structure_is_from": "the Materials Project"}, {"formula": "CaCu3O4", "space_group": "Pm-3n", "share_of_atoms": 0.253, "formation_energy_eV_per_atom": -1.402, "structure_is_from": "the Materials Project"}], "energy_above_that_mixture_meV_per_atom": 5}, "structure": {"cell": {"a": 10.612, "b": 13.743, "c": 6.362}, "sites": [["Ca", "4a", 0.25, 0, 0], ["Ca", "4e", 0.25, 0.25, 0], ["Ca", "8k", 0.25, 0.127, 0.5], ["Cu", "4g", 0, 0.25, 0.2065], ["Cu", "8m", 0, 0.0506, 0.2368], ["Cu", "8m", 0, 0.1517, 0.7157], ["O", "8n", 0.1295, 0.25, 0.6849], ["O", "16o", 0.1174, 0.0446, 0.7289], ["O", "16o", 0.1222, 0.1437, 0.1957]], "relaxed_in": "r²SCAN", "before_relaxation": {"source": "a calculated one from the Materials Project", "space_group": "Cmce", "cell": {"a": 10.644, "b": 13.771, "c": 6.36}, "sites": [["Ca", "8e", 0.25, 0.0636, 0.25], ["Ca", "8e", 0.25, 0.3107, 0.25], ["Cu", "4a", 0, 0, 0], ["Cu", "8f", 0, 0.1017, 0.4764], ["Cu", "8f", 0, 0.2005, 0.9592], ["O", "8d", 0.3841, 0, 0], ["O", "16g", 0.1196, 0.0938, 0.9593], ["O", "16g", 0.1258, 0.1966, 0.4382]]}}, "notes_on_the_results": {"notes": ["As its structure relaxed, its spins took another pattern, or gathered on other atoms, than in any order that was first compared. In most such crystals with a gap, another of our runs found a state with parallel spins that lay nearly as low, or lower. So its lead over parallel spins may not measure their coupling, and the kind of order isn't decided.", "The crystal's relaxation began in space group Cmce with 38 atoms in the primitive cell, and didn't keep that symmetry.", "Through its 8 O, Ca1 shares edges with 6 Ca and 4 Cu, and corners with 8 Cu. Through its 6 O, Ca2 shares edges with 6 Ca and 2 Cu, and corners with 8 Cu. Through its 6 O, Ca3 shares edges with 5 Ca and 2 Cu, and corners with 8 Cu. Through its 4 O, Cu1 shares edges with 2 Ca and 2 Cu, and corners with 8 Ca. Through their 4 O, Cu2 and Cu3 each share edges with 2 Ca and 2 Cu, and corners with 6 Ca.", "Another structure of this formula, one from the Materials Project in space group Cmce, lies 3 meV per atom above the crystal, which counts as a tie, and has nearly the same volume.", "Against the structure on which the magnetic orders were first compared, the lowest one's relaxation shifts atoms by up to 0.17 Å.", "Without a U, the gap in r²SCAN of a compound with moments on an open d shell can be several times too narrow."]}, "run_times": {"relaxation_and_ground_state": ["The learned potential PET-MAD, first guess at the structure, which DFT may not use (38 atoms): 12 s on 4 vCPUs (AMD EPYC).", "r²SCAN single point, 21 runs: from 12 s (38 atoms, 24 k-points, spin-polarised) to 65 s (76 atoms, 32 k-points, spin-polarised, light settings) on 16 vCPUs (AMD EPYC), summing to 11 min.", "r²SCAN relaxation, 5 runs (spin-polarised): from 47 s (38 atoms, 90 k-points, 5 steps) to 3.7 min (76 atoms, 48 k-points, 11 steps) on 16 vCPUs (AMD EPYC), summing to 9.1 min.", "r²SCAN single point (38 atoms, 72 k-points, spin-polarised, light settings): 83 s on 16 vCPUs (AMD EPYC).", "r²SCAN single point with band energies, 2 runs (76 atoms, 96 k-points, spin-polarised): 2.0 min (bands at 14 k-points) and 4.5 min (bands at 55 k-points) on 16 vCPUs (AMD EPYC).", "Together these used 7.6 vCPU-hours."]}}